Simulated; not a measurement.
{"property": "binding energies and charge levels of a defect pair", "host": "4H-SiC", "formula": "SiC", "space_group": "P6_3mc", "defect": "Al on a site of Si next to Sc on a site of Si", "symbol": "Al_Si–Sc_Si", "method": "The defects' values and the gaps are calculated by DFT, and not measured. The main ones are the hybrid HSE06's, with r²SCAN's beside them where those were obtained. The program is the DFT code, a plane-wave PAW code, at 420 eV, with one mean-value k-point in each supercell. In every functional the cell is held at r²SCAN's lattice, and the host's sites and the distances between them are r²SCAN's. At each charge r²SCAN relaxed many starts in the small cell (sites, bonds made or broken, spins and random moves), and the best of those in the main cell. HSE06 then relaxed the best few at the charges that might be stable, with further starts where a carrier might settle on one atom. In the main cell the lowest states' energies add r²SCAN's change from that k-point to a 2×2×2 mesh. Charged cells have Kumagai and Oba's correction (Phys. Rev. B 89, 195205), by our own code, with the static permittivity. Band edges are the perfect crystal's in the same functional, a hybrid's from a coarse mesh plus r²SCAN's change to a fine one, and they aren't shifted to the measured gap. As a check of the size, r²SCAN's lowest structures were relaxed again in the large cell. There is no spin–orbit coupling, dispersion term or vibrational energy. Each run's spin is collinear and fixed. Open shells with no net spin were tried only on dangling bonds in a covalent crystal, or where some moments had turned over by themselves. Holes on separate anions were mostly tried only with parallel spins, so their net spin is undecided.", "known_error": "Against 60 measured levels of pairs, most of them in Si and none a deep one in an oxide, this method's HSE06 missed by 0.09 eV on average and by at most 0.42, so close levels or spins may be in the wrong order, and 14 of the 60 came out metastable or at or beyond a band's edge. Against 18 measured binding energies HSE06 missed by 0.21 eV on average and by at most 0.74, nearly always binding too strongly. Other functionals' values weren't checked against measurements. Levels in wide-gap oxides and nitrides are probably less sure, since they move with the share of exact exchange. The large cell moved about 95% of r²SCAN's levels and bindings by 0.09 eV or less, though it tends to move a layered host's further. Searching 61 defects again, with three times the random moves, found a lower state in HSE06 for 5 of them, by 0.2 to 0.5 eV, and at 7 of 183 stable charges.", "definitions": "The two parts are nearest neighbours of their kinds of site, and an interstitial lies beside its partner or on an atom beside it. A binding energy is the separate parts' energy less the pair's, so it's positive where they attract. At a fixed charge the parts share it in the cheapest way that their counted states allow, which may leave a hole (h⁺) or an electron (e⁻) to the crystal. At a given Fermi level each has its own stable charge, and electrons come and go at that level. A neutral defect is the lowest of its neutral state and its charged ones with their carriers given to the crystal, at the band's edge or self-trapped. Each charge has the lowest sites, shape and spin that were found for it, so a level may join states on unlike sites. Levels are thermodynamic. Stable charges, structures and unlabelled values are HSE06's. A level at or just beyond an edge is of a localised state, and may lie inside the real gap, above all where HSE06's is too narrow. Another functional's values are for the same charges, from its own valence band, and may lie outside its own gap. They're left out where no such state was obtained in it, or its lowest isn't counted. A state isn't counted if a carrier has over 30% of its weight spread on the far half of the atoms, so shallow, hydrogen-like levels are missing, and such a donor or acceptor shows as charged across the gap. Nor is one in which the host breaks down at an extreme charge, by joining its anions with more holes than the parts bring or by further atoms leaving their sites, though most that have a milder charge's shape do count, as do most pairs with v_O at +2. Such states weren't searched in full. A state's energy is its cell's less the perfect cell's, with its electrons exchanged at the valence band's top and no reservoir for its atoms. Its nearest atoms are in Å from its middle. An atom's moment is the spin in its share of the cell, which can be a neighbour's dangling bond's. A small v is a vacancy.", "notes_with_values_in_HSE06_unless_they_name_another_method": ["Some of these results are doubtful; see the notes after them."], "band_gap_eV": {"HSE06": 3.14, "r2SCAN": 2.6}, "binding_energies": {"at_fixed_charge": [{"reaction": "Al_Si(0) + Sc_Si(0) → Al_Si–Sc_Si(0)", "binding_eV": {"HSE06": 0.39}}, {"reaction": "Al_Si(-1) + Sc_Si(0) → Al_Si–Sc_Si(-1)", "binding_eV": {"HSE06": 0.2, "r2SCAN": 0.15, "r2SCAN_in_the_large_cell": 0.2}}, {"reaction": "Al_Si(-1) + Sc_Si(-1) → Al_Si–Sc_Si(-2)", "binding_eV": {"HSE06": -0.45, "r2SCAN": -0.45, "r2SCAN_in_the_large_cell": -0.43}}], "by_fermi_level_in_HSE06": [{"fermi_level": "the valence band's top", "reaction": "Al_Si(0) + Sc_Si(0) → Al_Si–Sc_Si(0)", "binding_eV": {"HSE06": 0.39}}, {"fermi_level": "mid-gap", "reaction": "Al_Si(-1) + Sc_Si(-1) → Al_Si–Sc_Si(-2)", "binding_eV": {"HSE06": -0.45}}, {"fermi_level": "the conduction band's bottom", "reaction": "Al_Si(-1) + Sc_Si(-1) → Al_Si–Sc_Si(-2)", "binding_eV": {"HSE06": -0.45}}], "between_neutral_defects_in_HSE06": {"binding_eV": {"HSE06": 0.39}, "with_their_carriers_in_the_crystal": []}, "further_apart_in_r2SCAN": {"charge": -2, "about": "Some pairings beyond nearest neighbours, on the nearest pair's kinds of site, each relaxed once at its spin, with no search. A negative energy means that it's bound more strongly.", "pairings": [{"sites_apart_Å": 4.36, "energy_above_the_nearest_pair_eV": {"r2SCAN": -0.17}}, {"sites_apart_Å": 4.36, "energy_above_the_nearest_pair_eV": {"r2SCAN": -0.16}}, {"sites_apart_Å": 4.36, "energy_above_the_nearest_pair_eV": {"r2SCAN": -0.14}}]}}, "stable_charges_in_HSE06": [0, -1, -2], "charge_transition_levels": [{"transition": "(0/-1)", "above_valence_band_eV": {"HSE06": 0.35, "r2SCAN": 0.13, "r2SCAN_in_the_large_cell": 0.1}, "below_conduction_band_in_HSE06_eV": 2.79}, {"transition": "(-1/-2)", "above_valence_band_eV": {"HSE06": 1.12, "r2SCAN": 0.83, "r2SCAN_in_the_large_cell": 0.83}, "below_conduction_band_in_HSE06_eV": 2.02}], "parts_alone": {"Al_Si": {"stable_charges_in_HSE06": [0, -1], "charge_transition_levels": [{"transition": "(0/-1)", "above_valence_band_eV": {"HSE06": 0.16}, "below_conduction_band_in_HSE06_eV": 2.98}]}, "Sc_Si": {"stable_charges_in_HSE06": [0, -1], "charge_transition_levels": [{"transition": "(0/-1)", "above_valence_band_eV": {"HSE06": 0.47, "r2SCAN": 0.23, "r2SCAN_in_the_large_cell": 0.2}, "below_conduction_band_in_HSE06_eV": 2.67}], "levels_at_or_just_beyond_an_edge_in_HSE06": [{"transition": "(+1/0)", "above_valence_band_eV": {"HSE06": -0.04, "r2SCAN": -0.22}, "below_conduction_band_in_HSE06_eV": 3.18}]}}, "states": [{"method": "HSE06, with r²SCAN's change to the finer mesh in its energy", "charge": 1, "stable_for_fermi_levels_eV": null, "net_spin_μB": 3, "structure": "One Al lies on a 4-fold site of Si, with 4 C at 1.95 to 2.00 Å. One Sc lies on a 4-fold site of Si, with 4 C at 2.11 to 2.19 Å. Those two atoms are 3.16 Å apart. Its largest moments, in μB, are 0.52 on C, 0.47 on C, 0.45 on C, 0.33 on Sc and 0.12 on C.", "energy_eV": {"HSE06": -1396.128}, "of_which_Kumagai_Oba_correction_eV": 0.197}, {"method": "HSE06, with r²SCAN's change to the finer mesh in its energy", "charge": 0, "stable_for_fermi_levels_eV": [0.0, 0.35], "net_spin_μB": 0, "structure": "One Sc lies on a 4-fold site of Si, with 5 C at 2.09 to 2.88 Å. One Al lies on a 4-fold site of Si, with 4 C at 1.95 to 2.00 Å. Those two atoms are 2.98 Å apart. Its largest moments, in μB, are 0.57 on C and -0.51 on C. With opposed moments it may be a broken-symmetry stand-in, in which case the true spin state and the gaps to other spins may differ.", "energy_eV": {"HSE06": -1396.381}, "of_which_Kumagai_Oba_correction_eV": 0, "nearest_atoms": ["Sc -0.79 -0.43 1.19", "Al 0.79 0.43 -1.19", "C 2.38 -0.53 -1.78", "C 0.75 2.29 -1.78", "C -0.87 -0.53 -1.69", "C 1.04 0.57 0.78", "C -0.78 -2.46 0.72", "C -2.63 0.58 0.68", "C -0.78 -0.47 3.37"], "next_state_found": {"method": "HSE06, with r²SCAN's change to the finer mesh in its energy", "higher_by_eV": {"HSE06": 0.01}, "net_spin_μB": 2, "structure": "One Sc lies on a 4-fold site of Si, with 5 C at 2.09 to 2.88 Å. One Al lies on a 4-fold site of Si, with 4 C at 1.95 to 1.99 Å. Those two atoms are 2.98 Å apart. Its largest moments, in μB, are 0.56 on C, 0.49 on C, 0.22 on Sc and 0.10 on C."}}, {"method": "HSE06, with r²SCAN's change to the finer mesh in its energy", "charge": -1, "stable_for_fermi_levels_eV": [0.35, 1.12], "net_spin_μB": 1, "structure": "One Sc lies on a 4-fold site of Si, with 4 C at 2.09 to 2.17 Å. One Al lies on a 4-fold site of Si, with 4 C at 1.95 to 1.99 Å. Those two atoms are 3.00 Å apart. Its largest moments, in μB, are 0.59 on C and 0.10 on Sc.", "energy_eV": {"HSE06": -1396.03}, "of_which_Kumagai_Oba_correction_eV": 0.106, "nearest_atoms": ["Sc -0.75 -0.44 1.22", "Al 0.75 0.44 -1.22", "C 0.73 2.30 -1.81", "C 2.35 -0.52 -1.81", "C -0.90 -0.52 -1.73", "C 1.04 0.60 0.74", "C -0.82 -2.46 0.68", "C -2.54 0.52 0.68", "C -0.80 -0.46 3.39"], "next_state_found": {"method": "HSE06, with r²SCAN's change to the finer mesh in its energy", "higher_by_eV": {"HSE06": 0.02}, "net_spin_μB": 1, "structure": "One Al lies on a 4-fold site of Si, with 4 C at 1.96 to 1.97 Å. One Sc lies on a 4-fold site of Si, with 4 C at 2.10 to 2.14 Å. Those two atoms are 3.07 Å apart. Its largest moments, in μB, are 0.56 on C and 0.11 on Sc."}}, {"method": "HSE06, with r²SCAN's change to the finer mesh in its energy", "charge": -2, "stable_for_fermi_levels_eV": [1.12, 3.14], "net_spin_μB": 0, "structure": "One Al lies on a 4-fold site of Si, with 4 C at 1.94 to 1.99 Å. One Sc lies on a 4-fold site of Si, with 4 C at 2.10 to 2.12 Å. Those two atoms are 3.14 Å apart.", "energy_eV": {"HSE06": -1394.908}, "of_which_Kumagai_Oba_correction_eV": 0.548, "nearest_atoms": ["Al 0.00 -0.88 1.30", "Sc 0.00 0.88 -1.30", "C 0.00 0.99 0.79", "C 1.61 -1.81 0.62", "C 0.00 -0.89 3.29", "C -1.62 -1.82 0.62", "C 1.75 -0.11 -1.94", "C 0.00 2.90 -1.94", "C -1.75 -0.12 -1.94"], "next_state_found": {"method": "HSE06, with r²SCAN's change to the finer mesh in its energy", "higher_by_eV": {"HSE06": 0.06}, "net_spin_μB": 0, "structure": "One Sc lies on a 4-fold site of Si, with 4 C at 2.06 to 2.15 Å. One Al lies on a 4-fold site of Si, with 4 C at 1.93 to 1.99 Å. Those two atoms are 3.08 Å apart."}}], "search": {"charges_tried": [-4, -3, -2, -1, 0, 1, 2, 3, 4], "r2SCAN_relaxations_in_the_small_cell": 486, "r2SCAN_relaxations_in_the_main_cell": 37, "HSE06_relaxations": 17}, "host_crystal": {"lattice": "relaxed in r²SCAN", "primitive_cell_Å": ["3.0775 0.0000 0.0000", "-1.5388 2.6652 0.0000", "0.0000 0.0000 10.0765"], "atoms_Å": ["Si 0.0000 0.0000 10.0762", "Si 0.0000 0.0000 5.0380", "Si 0.0000 1.7768 2.5194", "Si 1.5388 0.8884 7.5577", "C 0.0000 0.0000 1.8885", "C 0.0000 0.0000 6.9268", "C 0.0000 1.7768 4.4143", "C 1.5388 0.8884 9.4526"], "static_permittivity_in_r2SCAN_xx_yy_zz": [9.7, 9.7, 10.4], "supercells": {"small": {"atoms": 96, "nearest_image_Å": 10.7}, "main": {"atoms": 160, "nearest_image_Å": 12.3, "matrix": [[0, 4, 0], [2, -1, -1], [-5, -2, 0]], "k_point": [0.188, 0.145, 0.25]}, "large": {"atoms": 320, "nearest_image_Å": 15.9}}}, "notes_on_the_results": {"notes_with_values_in_HSE06_unless_they_name_another_method": ["Al_Si–Sc_Si(0) has another spin within 0.1 eV, so its spin is undecided.", "Sc_Si(+1) has another spin within 0.1 eV, so its spin is undecided."]}, "run_times": ["search of many r²SCAN relaxations, four at a time, in the small cell, 13 runs (96 atoms): 622 to 1,241 s each on 16 vCPUs (AMD EPYC).", "r²SCAN relaxation, in the main cell, 41 runs: 28 to 257 s each on 8 vCPUs (AMD EPYC, Intel Xeon).", "HSE06 band edges, in the primitive cell (8 atoms): 8 s on 32 vCPUs (AMD EPYC).", "r²SCAN band edges, in the primitive cell, 2 runs (8 atoms): 6 to 10 s each on 32 vCPUs (AMD EPYC).", "HSE06 relaxation, in the main cell, 18 runs: 5 to 12 s each on one H100.", "r²SCAN single point, in the main cell on 2×2×2 k-points, 31 runs: 24 to 190 s each on 16 vCPUs (AMD EPYC, Intel Xeon).", "r²SCAN single point, in the main cell, 13 runs: 22 to 58 s each on 8 vCPUs (AMD EPYC).", "r²SCAN relaxation, in the large cell: 31 s on 32 vCPUs (AMD EPYC).", "r²SCAN relaxation, in the large cell, 3 runs: 5 to 8 s each on one H100."]}